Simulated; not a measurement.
{"series": "On LaF₃(0001), one La atom takes one OiPr after another", "what_changes": "their number", "about": "These values are gathered from the members' own records, and the series may have further members that aren't given here. A pair of members is compared in the methods that have both. The methods disagree on it if two put it in opposite orders, each by more than any stated margin, and it's otherwise too close to tell if one is within that margin. Signs are counted likewise. A percentage is null where the mean size is within the margin. Agreement between methods doesn't show that they're right.", "quantities": [{"quantity": "the energy to take up the last ligand from its acid, in eV", "methods_and_checks": ["A model of a step in thermal atomic layer etching. Materials and reagents are varied systematically, so this pair needn't be a known or workable etch. Each value is the energy of its equation's right side less the left, so a large positive one is a very unfavourable step. What isn't in square brackets is a gas. Each gas is the one written molecule, though some would condense or form dimers, as those of Al and Ga do strongly. Plane-wave PAW DFT, with no zero-point terms. Learned potentials proposed the structures, r²SCAN+rVV10 converged them, and any other method is a single point on those. RPBE has no dispersion term, so can put a state that dispersion binds, as it does a large adsorbed molecule, far too high. This sort missed our check against the temperatures at which chlorosilanes and TiCl₄ begin to etch fluoride powders, which tests only an order. Over 17 cases, the energy of an atom's whole removal from one flat face in r²SCAN+rVV10 put 28 of 38 like pairs (74%) in the measured order, where the mark was 75% and chance gives 50%. Those cases rest on seven slabs, and no other ligand or sort of surface was tested. With two or more ligands on the atom, one search alone can miss a far lower form. "], "members": [{"member": "1", "note": "[surface] + iPrOH → [La with 1 OiPr] + HF. OiPr is isopropoxide.", "r²SCAN+rVV10": 0.37, "HSE06-D3(BJ)": 0.26, "rev-vdW-DF2": 0.36, "RPBE": 1.0, "ωB97M-V": 0.28}, {"member": "2", "note": "[La with 1 OiPr] + iPrOH → [La with 2 OiPr] + HF. OiPr is isopropoxide.", "r²SCAN+rVV10": 0.4, "HSE06-D3(BJ)": 0.29, "rev-vdW-DF2": 0.41, "RPBE": 1.13, "ωB97M-V": 0.34}, {"member": "3", "note": "[La with 2 OiPr] + iPrOH → [La with 3 OiPr] + HF. OiPr is isopropoxide.", "r²SCAN+rVV10": 0.45, "HSE06-D3(BJ)": 0.34, "rev-vdW-DF2": 0.46, "RPBE": 1.22, "ωB97M-V": 0.38}], "agreement": {"margin": 0.03, "all methods but RPBE": {"on_each_member's_sign": {"agree": 3, "disagree": 0}, "on_each_pair's_order": {"agree": 2, "disagree": 0, "too_close_to_tell": 1}}, "all methods": {"on_each_member's_sign": {"agree": 3, "disagree": 0}, "on_each_pair's_order": {"agree": 2, "disagree": 0, "too_close_to_tell": 1}}, "HSE06-D3(BJ) against r²SCAN+rVV10": {"on_each_member's_sign": {"agree": 3, "disagree": 0}, "on_each_pair's_order": {"agree": 2, "disagree": 0, "too_close_to_tell": 1}, "mean_difference": -0.11, "mean_absolute_difference_as_percent_of_the_mean_size": 27.0, "mean_absolute_difference_in_changes_between_members_as_percent_of_their_mean_size": 0.0}, "rev-vdW-DF2 against r²SCAN+rVV10": {"on_each_member's_sign": {"agree": 3, "disagree": 0}, "on_each_pair's_order": {"agree": 2, "disagree": 0, "too_close_to_tell": 1}, "mean_difference": 0.00333, "mean_absolute_difference_as_percent_of_the_mean_size": 2.5, "mean_absolute_difference_in_changes_between_members_as_percent_of_their_mean_size": 25.0}, "ωB97M-V against r²SCAN+rVV10": {"on_each_member's_sign": {"agree": 3, "disagree": 0}, "on_each_pair's_order": {"agree": 2, "disagree": 0, "too_close_to_tell": 1}, "mean_difference": -0.0733, "mean_absolute_difference_as_percent_of_the_mean_size": 18.0, "mean_absolute_difference_in_changes_between_members_as_percent_of_their_mean_size": 37.5}, "RPBE against r²SCAN+rVV10": {"on_each_member's_sign": {"agree": 3, "disagree": 0}, "on_each_pair's_order": {"agree": 2, "disagree": 0, "too_close_to_tell": 1}, "mean_difference": 0.71, "mean_absolute_difference_as_percent_of_the_mean_size": 174.6, "mean_absolute_difference_in_changes_between_members_as_percent_of_their_mean_size": 175.0}}}, {"quantity": "the energy for the atom to leave with its ligands, in eV", "methods_and_checks": ["A model of a step in thermal atomic layer etching. Materials and reagents are varied systematically, so this pair needn't be a known or workable etch. Each value is the energy of its equation's right side less the left, so a large positive one is a very unfavourable step. What isn't in square brackets is a gas. Each gas is the one written molecule, though some would condense or form dimers, as those of Al and Ga do strongly. Plane-wave PAW DFT, with no zero-point terms. Learned potentials proposed the structures, r²SCAN+rVV10 converged them, and any other method is a single point on those. RPBE has no dispersion term, so can put a state that dispersion binds, as it does a large adsorbed molecule, far too high. This sort missed our check against the temperatures at which chlorosilanes and TiCl₄ begin to etch fluoride powders, which tests only an order. Over 17 cases, the energy of an atom's whole removal from one flat face in r²SCAN+rVV10 put 28 of 38 like pairs (74%) in the measured order, where the mark was 75% and chance gives 50%. Those cases rest on seven slabs, and no other ligand or sort of surface was tested. With two or more ligands on the atom, one search alone can miss a far lower form. "], "members": [{"member": "1", "note": "[La with 1 OiPr] → [vacancy] + LaF₂(OiPr).", "r²SCAN+rVV10": 6.58, "HSE06-D3(BJ)": 6.19, "rev-vdW-DF2": 5.56, "RPBE": 2.71, "ωB97M-V": 6.85}, {"member": "2", "note": "[La with 2 OiPr] → [vacancy] + LaF(OiPr)₂.", "r²SCAN+rVV10": 6.82, "HSE06-D3(BJ)": 6.49, "rev-vdW-DF2": 5.75, "RPBE": 2.3, "ωB97M-V": 7.14}, {"member": "3", "note": "[La with 3 OiPr] → [vacancy] + La(OiPr)₃.", "r²SCAN+rVV10": 7.03, "HSE06-D3(BJ)": 6.75, "rev-vdW-DF2": 5.91, "RPBE": 1.83, "ωB97M-V": 7.41}], "agreement": {"margin": 0.03, "all methods but RPBE": {"on_each_member's_sign": {"agree": 3, "disagree": 0}, "on_each_pair's_order": {"agree": 3, "disagree": 0}}, "all methods": {"on_each_member's_sign": {"agree": 3, "disagree": 0}, "on_each_pair's_order": {"agree": 0, "disagree": 3}}, "HSE06-D3(BJ) against r²SCAN+rVV10": {"on_each_member's_sign": {"agree": 3, "disagree": 0}, "on_each_pair's_order": {"agree": 3, "disagree": 0}, "mean_difference": -0.333, "mean_absolute_difference_as_percent_of_the_mean_size": 4.9, "mean_absolute_difference_in_changes_between_members_as_percent_of_their_mean_size": 24.4}, "rev-vdW-DF2 against r²SCAN+rVV10": {"on_each_member's_sign": {"agree": 3, "disagree": 0}, "on_each_pair's_order": {"agree": 3, "disagree": 0}, "mean_difference": -1.07, "mean_absolute_difference_as_percent_of_the_mean_size": 15.7, "mean_absolute_difference_in_changes_between_members_as_percent_of_their_mean_size": 22.2}, "ωB97M-V against r²SCAN+rVV10": {"on_each_member's_sign": {"agree": 3, "disagree": 0}, "on_each_pair's_order": {"agree": 3, "disagree": 0}, "mean_difference": 0.323, "mean_absolute_difference_as_percent_of_the_mean_size": 4.7, "mean_absolute_difference_in_changes_between_members_as_percent_of_their_mean_size": 24.4}, "RPBE against r²SCAN+rVV10": {"on_each_member's_sign": {"agree": 3, "disagree": 0}, "on_each_pair's_order": {"agree": 0, "disagree": 3}, "mean_difference": -4.53, "mean_absolute_difference_as_percent_of_the_mean_size": 66.5, "mean_absolute_difference_in_changes_between_members_as_percent_of_their_mean_size": 295.6}}}, {"quantity": "the energy of the whole removal from this site, in eV", "methods_and_checks": ["A model of a step in thermal atomic layer etching. Materials and reagents are varied systematically, so this pair needn't be a known or workable etch. Each value is the energy of its equation's right side less the left, so a large positive one is a very unfavourable step. What isn't in square brackets is a gas. Each gas is the one written molecule, though some would condense or form dimers, as those of Al and Ga do strongly. Plane-wave PAW DFT, with no zero-point terms. Learned potentials proposed the structures, r²SCAN+rVV10 converged them, and any other method is a single point on those. RPBE has no dispersion term, so can put a state that dispersion binds, as it does a large adsorbed molecule, far too high. This sort missed our check against the temperatures at which chlorosilanes and TiCl₄ begin to etch fluoride powders, which tests only an order. Over 17 cases, the energy of an atom's whole removal from one flat face in r²SCAN+rVV10 put 28 of 38 like pairs (74%) in the measured order, where the mark was 75% and chance gives 50%. Those cases rest on seven slabs, and no other ligand or sort of surface was tested. With two or more ligands on the atom, one search alone can miss a far lower form. "], "members": [{"member": "1", "note": "[surface] + iPrOH → [vacancy] + LaF₂(OiPr) + HF.", "r²SCAN+rVV10": 6.94, "HSE06-D3(BJ)": 6.45, "rev-vdW-DF2": 5.92, "RPBE": 3.72, "ωB97M-V": 7.13}, {"member": "2", "note": "[surface] + 2 iPrOH → [vacancy] + LaF(OiPr)₂ + 2 HF.", "r²SCAN+rVV10": 7.59, "HSE06-D3(BJ)": 7.04, "rev-vdW-DF2": 6.53, "RPBE": 4.44, "ωB97M-V": 7.77}, {"member": "3", "note": "[surface] + 3 iPrOH → [vacancy] + La(OiPr)₃ + 3 HF.", "r²SCAN+rVV10": 8.24, "HSE06-D3(BJ)": 7.64, "rev-vdW-DF2": 7.15, "RPBE": 5.18, "ωB97M-V": 8.41}], "agreement": {"margin": 0.03, "all methods but RPBE": {"on_each_member's_sign": {"agree": 3, "disagree": 0}, "on_each_pair's_order": {"agree": 3, "disagree": 0}}, "all methods": {"on_each_member's_sign": {"agree": 3, "disagree": 0}, "on_each_pair's_order": {"agree": 3, "disagree": 0}}, "HSE06-D3(BJ) against r²SCAN+rVV10": {"on_each_member's_sign": {"agree": 3, "disagree": 0}, "on_each_pair's_order": {"agree": 3, "disagree": 0}, "mean_difference": -0.547, "mean_absolute_difference_as_percent_of_the_mean_size": 7.2, "mean_absolute_difference_in_changes_between_members_as_percent_of_their_mean_size": 8.5}, "rev-vdW-DF2 against r²SCAN+rVV10": {"on_each_member's_sign": {"agree": 3, "disagree": 0}, "on_each_pair's_order": {"agree": 3, "disagree": 0}, "mean_difference": -1.06, "mean_absolute_difference_as_percent_of_the_mean_size": 13.9, "mean_absolute_difference_in_changes_between_members_as_percent_of_their_mean_size": 5.4}, "ωB97M-V against r²SCAN+rVV10": {"on_each_member's_sign": {"agree": 3, "disagree": 0}, "on_each_pair's_order": {"agree": 3, "disagree": 0}, "mean_difference": 0.18, "mean_absolute_difference_as_percent_of_the_mean_size": 2.4, "mean_absolute_difference_in_changes_between_members_as_percent_of_their_mean_size": 1.5}, "RPBE against r²SCAN+rVV10": {"on_each_member's_sign": {"agree": 3, "disagree": 0}, "on_each_pair's_order": {"agree": 3, "disagree": 0}, "mean_difference": -3.14, "mean_absolute_difference_as_percent_of_the_mean_size": 41.4, "mean_absolute_difference_in_changes_between_members_as_percent_of_their_mean_size": 12.3}}}, {"quantity": "the energy of the whole removal from the bulk crystal, in eV", "methods_and_checks": ["A model of a step in thermal atomic layer etching. Materials and reagents are varied systematically, so this pair needn't be a known or workable etch. Each value is the energy of its equation's right side less the left, so a large positive one is a very unfavourable step. What isn't in square brackets is a gas. Each gas is the one written molecule, though some would condense or form dimers, as those of Al and Ga do strongly. Plane-wave PAW DFT, with no zero-point terms. Learned potentials proposed the structures, r²SCAN+rVV10 converged them, and any other method is a single point on those. RPBE has no dispersion term, so can put a state that dispersion binds, as it does a large adsorbed molecule, far too high. This sort missed our check against the temperatures at which chlorosilanes and TiCl₄ begin to etch fluoride powders, which tests only an order. Over 17 cases, the energy of an atom's whole removal from one flat face in r²SCAN+rVV10 put 28 of 38 like pairs (74%) in the measured order, where the mark was 75% and chance gives 50%. Those cases rest on seven slabs, and no other ligand or sort of surface was tested. With two or more ligands on the atom, one search alone can miss a far lower form. "], "members": [{"member": "1", "note": "[La's share of the crystal] + iPrOH → LaF₂(OiPr) + HF.", "r²SCAN+rVV10": 5.21, "HSE06-D3(BJ)": 4.99, "rev-vdW-DF2": 4.53, "RPBE": 3.05, "ωB97M-V": 5.36}, {"member": "2", "note": "[La's share of the crystal] + 2 iPrOH → LaF(OiPr)₂ + 2 HF.", "r²SCAN+rVV10": 5.85, "HSE06-D3(BJ)": 5.57, "rev-vdW-DF2": 5.14, "RPBE": 3.78, "ωB97M-V": 6.0}, {"member": "3", "note": "[La's share of the crystal] + 3 iPrOH → La(OiPr)₃ + 3 HF.", "r²SCAN+rVV10": 6.51, "HSE06-D3(BJ)": 6.17, "rev-vdW-DF2": 5.76, "RPBE": 4.52, "ωB97M-V": 6.64}], "agreement": {"margin": 0.03, "all methods but RPBE": {"on_each_member's_sign": {"agree": 3, "disagree": 0}, "on_each_pair's_order": {"agree": 3, "disagree": 0}}, "all methods": {"on_each_member's_sign": {"agree": 3, "disagree": 0}, "on_each_pair's_order": {"agree": 3, "disagree": 0}}, "HSE06-D3(BJ) against r²SCAN+rVV10": {"on_each_member's_sign": {"agree": 3, "disagree": 0}, "on_each_pair's_order": {"agree": 3, "disagree": 0}, "mean_difference": -0.28, "mean_absolute_difference_as_percent_of_the_mean_size": 4.8, "mean_absolute_difference_in_changes_between_members_as_percent_of_their_mean_size": 9.2}, "rev-vdW-DF2 against r²SCAN+rVV10": {"on_each_member's_sign": {"agree": 3, "disagree": 0}, "on_each_pair's_order": {"agree": 3, "disagree": 0}, "mean_difference": -0.713, "mean_absolute_difference_as_percent_of_the_mean_size": 12.2, "mean_absolute_difference_in_changes_between_members_as_percent_of_their_mean_size": 5.4}, "ωB97M-V against r²SCAN+rVV10": {"on_each_member's_sign": {"agree": 3, "disagree": 0}, "on_each_pair's_order": {"agree": 3, "disagree": 0}, "mean_difference": 0.143, "mean_absolute_difference_as_percent_of_the_mean_size": 2.4, "mean_absolute_difference_in_changes_between_members_as_percent_of_their_mean_size": 1.5}, "RPBE against r²SCAN+rVV10": {"on_each_member's_sign": {"agree": 3, "disagree": 0}, "on_each_pair's_order": {"agree": 3, "disagree": 0}, "mean_difference": -2.07, "mean_absolute_difference_as_percent_of_the_mean_size": 35.4, "mean_absolute_difference_in_changes_between_members_as_percent_of_their_mean_size": 13.1}}}]}